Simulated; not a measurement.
{"formula": "C18H17BrOTi", "space_group": "P-1", "property": "refractive index and optical absorption", "method": {"name": "r²SCAN+rVV10 by independent particles, moved to HSE06's gap, without excitons, local fields, phonons or spin–orbit coupling", "program": "dft", "known_error": "In our tests on three crystals of molecules or rare-gas atoms the refractive index was 6 to 9% too high, partly because their relaxed cells are denser than the measured ones."}, "notes": ["The onsets rest on HSE06's gap, which is too narrow in such crystals, and leave out excitons, which lower a real edge and so take back much of that error, or reverse it. In our two tests, that gap lay 0.3 and 0.4 eV above the measured edge of absorption.", "Coordinates of k are in the reciprocal axes of the conventional cell.", "The remaining notes are on the crystal's structure and ground state.", "In a crystal of molecules, the gap in r²SCAN+rVV10 was typically 35 to 45% narrower than by G₀W₀ in our tests."], "values": {"refractive_index_at_long_wavelengths": 1.87, "electronic_permittivity": 3.51, "refractive_index_at_589_nm": 1.94, "refractive_index_at_589_nm_by_polarisation": {"at 39° from c": 1.83, "at 36° from a": 1.92, "at 41° from b": 2.05}, "birefringence_at_long_wavelengths": 0.203, "birefringence_at_589_nm": 0.229, "abbe_number": 19, "onset_of_direct_absorption_at_1_per_μm_eV": 3.44, "onset_above_band_gap_eV": 0.03, "onset_of_direct_absorption_at_10_per_μm_eV": 4.52, "direct_absorption_at_589_nm_per_μm": 0, "efficiency_of_an_ideal_solar_cell_0.5_μm_thick_by_direct_absorption_percent": 1.2}, "structure": {"cell": {"a": 7.611, "b": 9.703, "c": 10.986, "alpha": 80.65, "beta": 68.13, "gamma": 89.34}, "sites": [["Ti", "2i", 0.0864, 0.2146, 0.1533], ["H", "2i", -0.0272, 0.6107, 0.3425], ["H", "2i", 0.0202, 0.3276, 0.8938], ["H", "2i", 0.1681, 0.0599, 0.7354], ["H", "2i", 0.1875, 0.8906, 0.5644], ["H", "2i", 0.1699, 0.1755, 0.41], ["H", "2i", 0.1418, 0.7756, 0.4161], ["H", "2i", 0.1911, 0.5127, 0.9739], ["H", "2i", 0.1901, 0.0824, 0.9091], ["H", "2i", 0.1963, 0.9118, 0.1196], ["H", "2i", 0.3624, 0.2711, 0.5924], ["H", "2i", 0.407, 0.0616, 0.2099], ["H", "2i", 0.3874, 0.4898, 0.657], ["H", "2i", 0.424, 0.7491, 0.5395], ["H", "2i", 0.4707, 0.3834, 0.0365], ["H", "2i", 0.4748, 0.1238, 0.9887], ["H", "2i", 0.4487, 0.3493, 0.264], ["H", "2i", 0.5154, 0.1386, 0.6154], ["C", "2i", 0.0481, 0.0146, 0.7239], ["C", "2i", 0.0586, 0.9246, 0.6329], ["C", "2i", 0.1068, 0.375, 0.2487], ["C", "2i", 0.1131, 0.5899, 0.3428], ["C", "2i", 0.1287, 0.114, 0.3505], ["C", "2i", 0.1394, 0.3087, 0.9235], ["C", "2i", 0.1438, 0.9714, 0.1999], ["C", "2i", 0.1997, 0.4693, 0.2984], ["C", "2i", 0.2277, 0.4054, 0.9672], ["C", "2i", 0.2072, 0.6808, 0.3852], ["C", "2i", 0.2275, 0.1796, 0.9315], ["C", "2i", 0.2542, 0.051, 0.2459], ["C", "2i", 0.3768, 0.2002, 0.9751], ["C", "2i", 0.3744, 0.3379, 0.0008], ["C", "2i", 0.3797, 0.4414, 0.2997], ["C", "2i", 0.3882, 0.6538, 0.3864], ["C", "2i", 0.4718, 0.5323, 0.3443], ["C", "2i", 0.5104, 0.2462, 0.5685], ["O", "2i", 0.0571, 0.6165, 0.7486], ["Br", "2i", 0.2575, 0.8073, 0.8657]], "relaxed_in": "r²SCAN+rVV10", "starting_structure": "a measured one from the Crystallography Open Database"}, "ground_state": {"method": "r²SCAN+rVV10", "program": "dft", "energy_above_hull_meV_per_atom": 202, "magnetic_order": "none"}, "notes_on_the_results": {"notes": ["Every transition is moved up by 0.90 eV, which makes the least direct gap 3.44 eV, as in HSE06. The band gap in HSE06 is 3.41 eV, and without phonons nothing is absorbed between the two.", "The transition across r²SCAN+rVV10's least direct gap, at the zone-boundary point k = (0.5, 0.5, 0.5), is weak: its Kane energy 2|p|²/m is 0.08 eV, as a mean over polarisations. The first transition at that point whose mean Kane energy is 1 eV or more lies 1.21 eV higher.", "Some polarisation reaches 1 per μm at 3.44 eV, and at 3.77 eV all of them do, a spread of 0.33 eV. The first polarisation lies at 37° from b and the last at 23° from a, 88° apart. In between, the strongest absorption falls back to 0.86 per μm, at 3.67 eV.", "Up to 10 eV, the mean ε₂, smoothed by 0.1 eV, has peaks of 4.8 at 4.8 eV, 3.8 at 5.4 eV, 4.5 at 6.1 eV and 2.6 at 8.3 eV.", "The remaining notes are on the crystal's structure and ground state.", "Its volume ends 6% smaller than in the measured structure from which it began. The calculation leaves out thermal and zero-point expansion."]}, "run_times": {"this_property": ["HSE06 single point with band energies (76 atoms, 12 k-points, bands at 6 k-points): 33 s on 32 vCPUs (Intel Xeon).", "r²SCAN+rVV10 single point with independent-particle optics (76 atoms, 36 k-points, 305 bands, k·p interpolation between the k-points): 1.8 min on 16 vCPUs (Intel Xeon).", "r²SCAN+rVV10 single point with independent-particle optics (76 atoms, 36 k-points, 1 k-point for the optics, 116 empty bands): 70 s on 16 vCPUs (Intel Xeon).", "Together these used 66 vCPU-minutes."]}}